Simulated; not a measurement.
{"formula": "C10H10Cl10Cu3N2", "space_group": "P-1", "property": "refractive index and optical absorption", "method": {"name": "r²SCAN+rVV10 by independent particles, moved to HSE06's gap, without excitons, local fields, phonons or spin–orbit coupling", "program": "dft", "known_error": "We have no test on magnets, and in our tests on 54 other crystals with direct gaps over 1.2 eV, it missed the refractive index measured below the gap by 3% on average."}, "notes": ["The onsets share the error of HSE06's gap. In our tests on 44 magnetic insulators of 3d metals, HSE06 missed the measured gap, mostly an edge of absorption, by 0.7 eV on average, and was usually too wide.", "Coordinates of k are in the reciprocal axes of the conventional cell.", "The remaining notes are on the crystal's structure and ground state.", "r²SCAN binds monovalent Cu in halides too weakly against divalent Cu and the metal, by 0.3 to 0.5 eV for each Cu atom in our tests against measurement. So it makes the real CuCl, CuBr and CuI unstable, and halides with less Cu too stable.", "Without a U, the gap in r²SCAN+rVV10 of a compound with moments on an open d shell can be several times too narrow.", "r²SCAN+rVV10 can choose the wrong magnetic order, or give one to a crystal that really has none."], "caution": "Some of these results are doubtful; see the notes after them.", "structure": {"cell": {"a": 3.818, "b": 11.047, "c": 12.443, "alpha": 102.51, "beta": 93.87, "gamma": 98.7}, "sites": [["N", "2i", 0.3943, 0.2886, 0.5615], ["H", "2i", 0.0494, 0.8327, 0.2547], ["H", "2i", 0.0965, 0.1129, 0.549], ["H", "2i", 0.3134, 0.5332, 0.4217], ["H", "2i", 0.4494, 0.2631, 0.4805], ["H", "2i", 0.4349, 0.4621, 0.2254], ["Cu", "1a", 0, 0, 0], ["Cu", "2i", 0.2435, 0.8687, 0.752], ["C", "2i", 0.1145, 0.2356, 0.7115], ["C", "2i", 0.1916, 0.2039, 0.6037], ["C", "2i", 0.2518, 0.3561, 0.774], ["C", "2i", 0.4601, 0.443, 0.7285], ["C", "2i", 0.4733, 0.5946, 0.3801], ["Cl", "2i", 0.1106, 0.1928, 0.1204], ["Cl", "2i", 0.1368, 0.6745, 0.6403], ["Cl", "2i", 0.1544, 0.3966, 0.9077], ["Cl", "2i", 0.3831, 0.055, 0.3583], ["Cl", "2i", 0.3785, 0.0616, 0.8816]], "relaxed_in": "r²SCAN+rVV10", "starting_structure": "a measured one from the Crystallography Open Database"}, "values": {"refractive_index_at_long_wavelengths": 1.83, "electronic_permittivity": 3.33, "refractive_index_at_589_nm": 1.89, "refractive_index_at_589_nm_by_polarisation": {"at 34° from a": 1.62, "at 34° from b": 1.91, "at 29° from c": 2.09}, "birefringence_at_long_wavelengths": 0.391, "birefringence_at_589_nm": 0.472, "abbe_number": 15, "onset_of_direct_absorption_at_1_per_μm_eV": 3.06, "onset_above_band_gap_eV": 0.23, "onset_of_direct_absorption_at_10_per_μm_eV": 3.09, "direct_absorption_at_589_nm_per_μm": 0, "efficiency_of_an_ideal_solar_cell_0.5_μm_thick_by_direct_absorption_percent": 3.0}, "ground_state": {"method": "r²SCAN+rVV10", "program": "dft", "energy_above_hull_meV_per_atom": 162, "magnetic_order": "ferrimagnetic", "kind_of_order_is_decided_in_this_method": false}, "notes_on_the_results": {"notes": ["Every transition is moved up by 1.69 eV, which makes the least direct gap 2.89 eV, as in HSE06. The band gap in HSE06 is 2.83 eV, and without a phonon or the flip of a spin nothing is absorbed between the two.", "The transition across r²SCAN+rVV10's least direct gap, at the zone-boundary point k = (0, 0, 0.5), is forbidden or nearly so: its Kane energy 2|p|²/m is under 0.01 eV. No transition at that point up to 3.0 eV higher has a mean Kane energy of 1 eV.", "Some polarisation reaches 1 per μm at 3.05 eV, and at 4.43 eV all of them do, a spread of 1.38 eV. The first polarisation lies at 33° from c and the last at 37° from a, 88° apart. In between, the strongest absorption falls back to 0.89 per μm, at 3.52 eV.", "Up to 10 eV, the mean ε₂, smoothed by 0.1 eV, has 5 peaks, of which the lowest in energy and the most prominent are 1.1 at 3.1 eV, 2.4 at 4.8 eV, 4.0 at 6.4 eV and 2.0 at 7.3 eV.", "Sunlight (AM1.5G) offers 2.9 mA/cm² above the band gap of 2.83 eV, of which a film 500 nm thick on a mirror, with no reflection at its front, absorbs 1.3 by direct transitions. With only the radiative loss of a perfect absorber with that gap, a film's efficiency would be 3.0%. That is as uncertain as the absorption near the edge.", "The shift exceeds the gap that it corrects, so the strength of the absorption near the edge is uncertain. Where that absorption is strong, the index is uncertain too, even at long wavelengths. In a magnet one shift for all transitions is crude, and those within an ion's own shell, which colour many such crystals, are missing. Its magnetic order, with its orbitals, has less symmetry than the given structure, and so adds to any difference between polarisations. Domains, or warmth, would average that part out. Local fields, which are strong in a molecule or a molecular ion, would lower the index most along its bonds, and can halve the birefringence.", "The remaining notes are on the crystal's structure and ground state.", "The magnetic order is undecided, since the lowest states are too close to rank with confidence.", "In its magnetic order, a distortion shifts atoms by up to 0.01 Å, which is averaged out in the structure that is given."]}, "run_times": {"this_property": ["HSE06 single point with band energies (35 atoms, 20 k-points, bands at 5 k-points, spin-polarised): 84 s on 32 vCPUs (Intel Xeon).", "r²SCAN+rVV10 single point with independent-particle optics (35 atoms, 96 k-points, 48-point k-mesh for the optics, 201 bands, k·p interpolation between the k-points, spin-polarised): 3.2 min on 16 vCPUs (Intel Xeon).", "r²SCAN+rVV10 single point with independent-particle optics (35 atoms, 96 k-points, 1 k-point for the optics, 45 empty bands, spin-polarised): 5.6 min on 16 vCPUs (Intel Xeon).", "Together these used 3.1 vCPU-hours."]}}